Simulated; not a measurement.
{"formula": "Ba2LaRuO6", "space_group": "C2/m", "property": "magnetocrystalline anisotropy and orbital moments", "method": {"name": "r²SCAN with spin–orbit coupling, in the projected form, by second variation, without the spins' canting", "program": "dft", "known_error": "On insulators with first-row d³ or high-spin d⁵ ions in our tests, it missed the measured anisotropy by up to 0.35 meV per magnetic atom. On eight of those in the DFT code, second variation missed by up to 0.13 meV, which was half of that crystal's measured value, and gave the wrong sign for one with a tiny anisotropy. r²SCAN has no unique form for spins that can tilt. On 60 random magnets with small cells, in the DFT code but with older PAW data and coarser k-meshes, the spin–orbit part in its multicollinear form, which we trust less, differed from the projected form's by a median of 21%, and had the other sign for 6."}, "notes": ["These values belong to the calculated collinear order, which may well not be the real one, and another order would have others.", "With 4d and 5d ions we have set three insulators against measurements, whose sizes are uncertain by a factor of two or three. For SrRu₂O₆ and NaOsO₃ r²SCAN gave the measured easy axis, but a smaller size, by up to about five times, or fifteen with canting left out. For (NH₄)₂ReF₆, with rubidium standing in for its ammonium, it gave about twice the size that a powder's susceptibility suggests, and the other sign.", "The anisotropy is for 0 K, and includes the dipolar energy. We haven't tested the orbital moments against measurements.", "An element's sites are numbered as they come in the structure.", "The remaining notes are on the crystal's structure and ground state.", "r²SCAN can choose the wrong magnetic order, or give one to a crystal that really has none."], "caution": "Some of these results are doubtful; see the notes after them.", "values": {"anisotropy_constant_MJ_per_m3": 0.0082, "anisotropy_energy_meV_per_magnetic_atom": 0.008, "easy_axis": "[0.79 0.09 1]", "hard_axis": "[−0.17 0.01 1]", "direction_is_clear_of_the_known_error": false, "orbital_moments_μB": {"spins along [0.79 0.09 1]": {"Ru": -0.017, "O2": 0.007, "O1": -0.003}, "spins along [−0.05 1 −0.07]": {"Ru": -0.018, "O2": 0.002, "O1": 0.007}}}, "structure": {"cell": {"a": 10.446, "b": 6.028, "c": 6.097, "beta": 125.24}, "sites": [["Ba", "4i", 0.2477, 0, 0.7443], ["La", "2a", 0, 0, 0], ["Ru", "2d", 0, 0.5, 0.5], ["O", "4i", 0.2738, 0, 0.2219], ["O", "8j", 0.0278, 0.2709, 0.3029]], "relaxed_in": "r²SCAN", "starting_structure": "a measured one from the Crystallography Open Database"}, "ground_state": {"method": "r²SCAN", "program": "dft", "energy_above_hull_meV_per_atom": 0, "magnetic_order": "antiferromagnetic"}, "notes_on_the_results": {"notes": ["In the calculated order, spins are opposed in 2/3 of the Ru–Ru pairs at 6.03 Å and in all at 6.07 Å. The real crystal's pattern can be another.", "Spin–orbit coupling is added to the collinear state by second variation. In r²SCAN the spin moments within atomic spheres are Ru ±1.61, O2 ±0.10, O1 ±0.10 μB. Without spin–orbit coupling, and on a rough k-mesh, the gap is about 1.2 eV.", "The easiest direction comes out as [0.79 0.09 1]. Spins along [−0.05 1 −0.07] cost 0.0080 meV per magnetic atom more, and along [−0.17 0.01 1], the hardest, 0.1225. The barrier between the first two is K = 0.0082 MJ/m³, to within about 0.0001 from the k-points and their smearing. K is less than semilocal functionals usually miss by in an insulator, so which direction is easier isn't settled.", "In meV per magnetic atom, the energy along [−0.05 1 −0.07] less that along [0.79 0.09 1] is made of +0.0172 from spin–orbit coupling in second variation and −0.0092 from the dipolar fields between the atoms (without a sample's shape). Half the change in each element's spin–orbit energy is Ba −0.0059, La −0.0033, Ru +0.0240, O −0.0003. That splits what two elements cause together equally between them, and would add up to the first part if second order were exact.", "Orbital moments are means over a site's atoms, projected on orthogonalised (Löwdin) atomic orbitals, in second variation, and positive where parallel to the atom's spin.", "The dipolar part is summed over the spin density of the run without spin–orbit coupling. It leaves out each atom's field on itself, taking an atom to be all the points that lie nearest to it. With touching spheres as the atoms, it would be −0.0094 meV per magnetic atom, in place of −0.0092.", "In its projected form, r²SCAN sees the spin density only along the direction that is being tested, so a tilt of the spins away from that direction has no exchange field. Symmetry lets the spins cant when they lie along some of these directions. The projected form leaves out the energy of that canting, which can exceed the whole anisotropy, and reverse its sign. Second variation in the multicollinear form, which includes canting but can also give an ion a false anisotropy, above all one of spin ½, would make the whole energy along [−0.05 1 −0.07] less that along [0.79 0.09 1] +0.0064 meV per magnetic atom, in place of +0.0080.", "The finest k-mesh has 256 points, with a smearing of 0.05 eV. The directions are compared by their free energies at that smearing. The PAW data and the cutoff, of 594 eV, are the defaults of the DFT code.", "The remaining notes are on the crystal's structure and ground state.", "The crystal's relaxation began in space group P-1 with 10 atoms in the primitive cell, and ended within 0.03 Å of the higher symmetry of space group C2/m.", "Without a U, the gap in r²SCAN of a compound with moments on an open d shell can be several times too narrow.", "The ground state leaves out spin–orbit coupling, which is strong on Ru, and can change or remove the moments, and with them the order and any gap."]}, "run_times": {"this_property": ["r²SCAN single point (20 atoms, 32 k-points, spin-polarised): 75 s on 4 vCPUs (Intel Xeon).", "NumPy and SciPy, dipolar sum over the spin density: 25 s on 4 vCPUs (Intel Xeon).", "r²SCAN single point with force-theorem magnetic anisotropy, continued from the converged state, 3 runs (20 atoms, 32 k-points, spin-polarised): from 3.0 min to 12 min (256-point k-mesh for the non-self-consistent bands) on 4 vCPUs (Intel Xeon), summing to 27 min.", "Together these used 1.9 vCPU-hours."]}}